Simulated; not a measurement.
{"formula": "CeRhIn5", "space_group": "P4/mmm", "property": "relaxed structure and ground state", "method": {"name": "optB88-vdW", "program": "VASP 6.6.1", "in_general": "The crystal is relaxed with density functional theory in VASP, a plane-wave PAW code, using optB88-vdW, a nonlocal van der Waals functional, with spin. DFT starts from a learned potential's guess (PET-MAD or PET-OMat) where that lies near the starting structure, and from the starting structure too where the guess goes far. A few collinear magnetic orders are tried wherever a moment survives, and the relaxation keeps the starting symmetry unless such an order lowers it. All this is at 0 K, for perfectly ordered crystals, without zero-point energy, spin–orbit coupling or a Hubbard U. VASP gives the energies, forces and stresses, and our own optimiser moves the atoms and the cell, with the stress corrected for the finite cutoff.", "caveats": ["A partly filled f shell can have several states, which VASP didn't search, so this one may not be the lowest. We haven't tested this functional against measurements on such crystals."]}, "notes": ["Ce's 4f electrons are in the valence. Functionals often place such levels poorly, and we haven't tested optB88-vdW on them.", "A partly filled f shell can have several states, which VASP didn't search, so this one may not be the lowest. We haven't tested this functional against measurements on such crystals."], "structure": {"cell": {"a": 4.705, "c": 7.574}, "sites": [["Ce", "1a", 0, 0, 0], ["Rh", "1b", 0, 0, 0.5], ["In", "1c", 0.5, 0.5, 0], ["In", "4i", 0, 0.5, 0.3032]], "relaxed_in": "optB88-vdW", "starting_structure": "a calculated one from the Materials Project", "before_relaxation": {"space_group": "P4/mmm", "cell": {"a": 4.696, "c": 7.536}, "sites": [["Ce", "1a", 0, 0, 0], ["Rh", "1b", 0, 0, 0.5], ["In", "1c", 0.5, 0.5, 0], ["In", "4i", 0, 0.5, 0.3048]]}}, "values": {"volume_Å3_per_atom": 23.95, "density_g_per_cm3": 8.09, "formation_energy_eV_per_atom": -0.429, "band_gap_eV": 0.0, "magnetic_order": "ferromagnetic", "net_spin_moment_μB_per_formula_unit": 1.04, "largest_atomic_spin_moment_μB": 0.85}, "notes_on_the_results": {"notes": ["Relaxed CeRhIn₅: space group P4/mmm, 7 atoms in the primitive cell, 23.95 Å³ per atom, 8.09 g/cm³", "Neighbours: Ce has 12 In (8 at 3.29 and 4 at 3.33 Å). Rh has 8 In at 2.79 Å [cube]. In1 has 8 In at 3.29 Å and 4 Ce at 3.33 Å [cuboctahedron]. In2 has 2 Rh at 2.79 Å, 7 In (1 at 2.98, 2 at 3.29 and 4 at 3.33 Å) and 2 Ce at 3.29 Å. The shortest Ce–Rh distance is 3.79 Å.", "Formation energy: −0.429 eV per atom, from fcc Ce (space group Fm-3m), fcc Rh (space group Fm-3m) and tetragonal In (space group I4/mmm).", "Magnetism: ferromagnetic, with a net moment of 1.04 μB per formula unit (μ₀M = 0.072 T). The moments within atomic spheres, whose radii are about 0.4 of each atom's shortest bond and so grow with it, are Ce 0.85 μB.", "This is the lowest state found from seven collinear starts. On the structure relaxed from parallel spins, rougher runs with fewer k-points give the states these energies in meV per Ce, by the share of Ce–Ce pairs that are opposed: parallel, 0; none at 4.70 Å and all at 7.57 Å, 0.0; all at 4.70 Å and none at 7.57 Å, +3.1; half at 4.70 Å and none at 7.57 Å, +5.0. With the full k-points, and relaxed only where that promised a gain, the best other state lies 8.7 meV per Ce higher. The list leaves out further states, from +8.5 up.", "Band gap (optB88-vdW): none, so it is a metal. The density of states at the Fermi level, averaged over about 0.1 eV, is 0.97 per eV per atom. Its spin polarisation is 53%, in favour of the majority spin."]}, "run_times": {"this_calculation": ["VASP, optB88-vdW single point, 15 runs: from 1.8 min (7 atoms, 150 k-points, light settings) to 53 min (14 atoms, 144 k-points, spin-polarised) on 16 vCPUs, summing to 3.9 h.", "The learned potential PET-OMat, finite-difference Hessian to precondition DFT's relaxation (7 atoms): 11 s on 4 vCPUs (AMD EPYC).", "VASP, optB88-vdW relaxation (7 atoms, 128 k-points, spin-polarised, 3 steps): 5.9 min on 16 vCPUs (Intel Xeon).", "VASP, optB88-vdW single point with band energies (7 atoms, 288 k-points, bands at 88 k-points, spin-polarised): 7.6 min on 16 vCPUs (AMD EPYC).", "Together these used 65 vCPU-hours."]}}